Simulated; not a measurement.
{"formula": "Sr2CoRuO6", "space_group": "C2/m", "property": "band gap", "method": {"name": "HSE06, without phonons or spin–orbit coupling", "program": "dft", "known_error": "In our tests on 44 magnetic insulators of 3d metals, HSE06 missed the measured gap, mostly an edge of absorption, by 0.7 eV on average, and was usually too wide."}, "notes": ["Whether the gap is direct is judged in the zone of the magnetic cell, which is twice as large as the crystal's primitive cell and folds its bands.", "An atomic sphere holds only a third to three quarters of a 4d or 5d ion's spin.", "The remaining notes are on the crystal's structure and ground state.", "r²SCAN+U can choose the wrong magnetic order, or give one to a crystal that really has none."], "caution": "Some of these results are doubtful; see the notes after them.", "values": {"band_gap_eV": 2.16, "gap_type": "indirect, but nearly direct", "least_direct_gap_eV": 2.17, "sizes_of_the_largest_moments_within_atomic_spheres_μB": {"Co": 3.02, "Ru": 1.59, "O": 0.21}}, "structure": {"cell": {"a": 7.563, "b": 8.01, "c": 5.456, "beta": 133.59}, "sites": [["Sr", "4g", 0, 0.2493, 0], ["Co", "2c", 0, 0, 0.5], ["Ru", "2d", 0, 0.5, 0.5], ["O", "4h", 0, 0.2575, 0.5], ["O", "4i", 0.2135, 0, 0.4365], ["O", "4i", 0.2884, 0, 0.0131]], "relaxed_in": "r²SCAN+U (U = 2.3 eV on Co)", "starting_structure": "a calculated one from the Alexandria database"}, "ground_state": {"method": "r²SCAN+U", "program": "dft", "energy_above_hull_meV_per_atom": 0, "band_gap_eV": 0.68, "magnetic_order": "antiferromagnetic", "kind_of_order_is_decided_in_this_method": false}, "notes_on_the_results": {"notes": ["HSE06 can hold up moments and open a false gap in a compound of a 4d or 5d metal that is really a metal, as many ruthenates and molybdates are.", "The remaining notes are on the crystal's structure and ground state.", "The crystal's relaxation began in space group P2_1/c with 20 atoms in the primitive cell, and ended within 0.03 Å of the higher symmetry of space group C2/m.", "The ground state leaves out spin–orbit coupling, which is strong on Ru, and can change or remove the moments, and with them the order and any gap."]}, "run_times": {"this_property": ["HSE06 single point with band energies (20 atoms, 36 k-points, bands at 8 k-points, spin-polarised): 66 s on 16 vCPUs (AMD EPYC)."]}}